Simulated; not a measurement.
{"formula": "Ti5In2Bi", "space_group": "I4/mmm", "property": "orbital make-up of the electronic states", "method": {"name": "r²SCAN, with Löwdin's projections of the states", "program": "our DFT code", "known_error": "In our tests on 61 crystals, our DFT code and VASP agreed within 0.05 eV on a centre and 1 point on a share nine times in ten, but another choice of orbitals often changes a share by 10 to 60% of itself, and typically moves a centre by 0.1 eV, or by 0.3 for an early metal's d and 0.7 for a metal's p."}, "notes": ["Our DFT code projects the states on free atoms' orbitals, made orthogonal by Löwdin's method, and our own script averages over energy, so counts and shares are approximate.", "A shell's centre is the mean energy of the middle 80% of its filled states, over all its element's atoms, and its marks are the means around their 10% and 90% points. Its count includes its share of the bonds, so a formally empty shell has one too.", "Energies are from the Fermi level, and states are counted down to −17 eV. A shell may have gaps between its marks, so its centre is a mean and needn't be a level. Weight in a distant band can pull a mark far out, and the centre too.", "Densities of states are of both spins, and are converged to about 5%, except beside narrow peaks and in dips. Those at the Fermi level are averaged over about 0.1 eV, so beside a steep edge they take in its tail.", "The rest of the states lies in shells that aren't named, such as most elements' outer s, or in no orbital, as between the atoms. Most metals' empty p shells aren't projected on, so their neighbours' counts and shares take in part of that weight.", "These states are calculated without spin–orbit coupling, which would split Bi 6p and In 5p."], "caution": "The crystal's structure or ground state is in some doubt; see the notes after the results.", "values": {"filled_shells": {"Ti 3d": {"electrons_per_atom": 3.0, "centre_eV": -1.23, "lower_mark_eV": -3.7, "upper_mark_eV": -0.2}, "In 5s": {"electrons_per_atom": 1.1, "centre_eV": -6.23, "lower_mark_eV": -8.9, "upper_mark_eV": -2.7}, "In 5p": {"electrons_per_atom": 2.5, "centre_eV": -3.07, "lower_mark_eV": null, "upper_mark_eV": -0.8}, "Bi 6s": {"electrons_per_atom": 1.6, "centre_eV": -12.12, "lower_mark_eV": -12.5, "upper_mark_eV": -10.4}, "Bi 6p": {"electrons_per_atom": 3.7, "centre_eV": -4.02, "lower_mark_eV": -5.4, "upper_mark_eV": -2.3}}, "states_at_the_fermi_level_per_eV_per_atom": 0.64, "mean_states_per_eV_per_atom_in_ranges_from_the_fermi_level": {"−1.5 to 0 eV": 1.03, "−0.3 to 0 eV": 0.88, "0 to 0.3 eV": 0.43, "0 to 1.5 eV": 0.93}, "shares_at_the_fermi_level_percent": {"Ti 3d": 88, "In 5p": 5, "Bi 6p": 2, "the rest": 5}, "states_at_the_fermi_level_per_eV_per_atom_of_its_element": {"Ti 3d": 0.9, "In 5s": 0.009, "In 5p": 0.12, "Bi 6s": 0.004, "Bi 6p": 0.077}}, "structure": {"cell": {"a": 4.195, "c": 17.24}, "sites": [["Ti", "2a", 0, 0, 0], ["Ti", "8g", 0, 0.5, 0.1236], ["In", "4e", 0, 0, 0.2485], ["Bi", "2b", 0, 0, 0.5]], "relaxed_in": "r²SCAN", "starting_structure": "a calculated one from the Alexandria database"}, "ground_state": {"method": "r²SCAN", "program": "our DFT code", "energy_above_hull_meV_per_atom": 36, "magnetic_order": "antiferromagnetic"}, "notes_on_the_results": {"notes": ["Part of In 5p lies far down, among the s bands, which pull its lower mark down to −7.1 eV, so that isn't given as a value.", "Within 1.5 eV of the Fermi level the density of states, per eV and atom and averaged over about 0.1 eV, is highest (1.39) at +1.35 eV. Within 1.5 eV of the Fermi level it is lowest (0.37) at +0.20 eV.", "The remaining notes are on the crystal's structure and ground state.", "Only some starts reach its moments, and DFT often gives such a metal moments that the real one lacks, so this one's may not be real."]}, "run_times": {"this_property": ["Our DFT code, r²SCAN single point with density of states (16 atoms, 294 k-points, 1,584-point k-mesh for the density of states, spin-polarised): 3.0 min on 16 vCPUs (AMD EPYC)."]}}